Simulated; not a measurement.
{"formula": "Ba6Sb3P", "space_group": "P2_1/c", "property": "Bader charges", "method": {"name": "r²SCAN+rVV10, with Bader's analysis of the density", "program": "our DFT code", "known_error": "In our tests on over 100 crystals, our DFT code's and VASP's mean charges of an element differed by 0.01 e in the median, and by about 0.3 e at most, in perchlorates, where our DFT code's match a calculation with all the electrons."}, "notes": ["A Bader charge is not an oxidation state: in a salt it's usually smaller, and in an alloy it also counts how the atoms share the space.", "Our own script averages the atoms' charges, and gives any maximum of the density on a bond between two like atoms of a non-metal or metalloid to those atoms.", "The values leave out spin–orbit coupling.", "The remaining notes are on the crystal's structure and ground state.", "Without spin–orbit coupling, a narrow gap in r²SCAN+rVV10 of a compound of Sb, Te, Hg or Tl can be too wide as well as too narrow."], "structure": {"cell": {"a": 8.389, "b": 9.039, "c": 14.513, "beta": 125.22}, "sites": [["Ba", "4e", 0.1278, 0.1798, 0.433], ["Ba", "4e", 0.2537, 0.6968, 0.4284], ["Ba", "4e", 0.4038, 0.0724, 0.2597], ["Sb", "2a", 0, 0, 0], ["Sb", "4e", 0.2211, 0.0806, 0.7491], ["P", "2d", 0.5, 0, 0.5]], "relaxed_in": "r²SCAN+rVV10", "starting_structure": "a calculated one from the Alexandria database"}, "values": {"mean_charges_e": {"Ba": 1.28, "Sb": -1.91, "P": -1.94}, "mean_basin_volumes_Å3": {"Ba": 34.5, "Sb": 65.7, "P": 45.4}}, "ground_state": {"method": "r²SCAN+rVV10", "program": "our DFT code", "energy_above_hull_meV_per_atom": 57, "magnetic_order": "none"}, "run_times": {"this_property": ["Our DFT code, r²SCAN+rVV10 single point with Bader charges (20 atoms, 54 k-points): 30 s on 16 vCPUs (AMD EPYC)."]}}